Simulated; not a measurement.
{"property": "core-level binding energies and their shifts (XPS)", "surface": "Mo(110), with half a layer of O in threefold hollows (2×1)", "species": "HfF4 (hafnium tetrafluoride), adsorbed whole. Its Hf is bonded to 2 O of the surface; 2 of its F are each bonded to 1 Mo of the surface.", "structure_from": "r²SCAN+rVV10 in our DFT code relaxed it, after a search with a learned potential. It's the lowest structure found in which the adsorbate stays whole, and its reactions, which may lead lower, weren't searched for. In that functional it lies at -1.94 eV from the clean slab and the free adsorbate.", "series": ["Core levels after adsorption of compounds of Hf on Mo(110), with half a layer of O in threefold hollows (2×1), changing the ligands", "Core levels after adsorption of the compounds MF4 on Mo(110), with half a layer of O in threefold hollows (2×1), changing the central atom M", "Core levels after adsorption of HfF4 on metals with adsorbed O, changing the metal, with its usual cover of O", "Core levels after adsorption of HfF4 on the metals, nitrides and oxides that meet in selective deposition, changing the surface"], "slab": "The slab was cut from the bulk crystal, with 4 atomic layers. The lowest 2 are held at the bulk's places. Here its cell has 64 Mo, 8 O, Hf and 4 F in all, on 1.12 nm², which makes 0.89 of the added species per nm². The pattern of O is borrowed from W(110).", "definition": "A binding energy is the energy that takes one electron out of that atom's core shell, with the other electrons relaxed and the nuclei held, as in the main line of an X-ray photoelectron spectrum (XPS). It counts from the Fermi level. For a shift from a gas, the clean face's work function is added. A shift is this line less the other, so that a positive one is a higher binding energy. Its initial-state part is the change in the depth of the shell's Kohn–Sham level without a hole, and its final-state part is the rest, which is negative where the hole is better screened. Satellites, multiplets and vibrations are left out.", "method": "Plane-wave PAW DFT in VASP 6.6.1, in r²SCAN, RPBE and PBEsol, all on that one structure, with a cutoff of 450 eV, real-space projectors, Gaussian smearing of 0.15 eV, a Γ-centred 3×3 mesh, and the Coulomb kernel cut off across the vacuum. The PAW files are Mo_sv, O, Hf_sv_GW and F. Each energy is the difference of two self-consistent total energies, with and without the hole (ΔSCF). The hole is spherical and has no spin, and the rest of the core is frozen. The runs have no spin. The electron goes to the Fermi level. Our own classical correction, for a charge and its mirror image with the calculated dipole, takes out the repulsion of the hole's periodic images. Charges are Bader's, from critic2, and count the hole's own. They're only a rough guide to a shift, since a hole makes its atom's basin swell, and the border between two atoms of one element moves easily. So a species' gain of Bader electrons overstates what the hole draws from the slab, most of all where its atom is bonded to the surface. A bond here is a distance within about 0.4 Å of the sum of two covalent radii.", "scale": "The calculation gives only differences, so each functional is made to match one measured line of each element, which no shift depends on: Hf 4f7/2 at 14.2 eV from the Fermi level in hafnium (as given by the X-Ray Data Booklet); F 1s at 694.31 eV in HF gas (as given by Beach, 1985); Mo 3d5/2 at 227.9 eV from the Fermi level in molybdenum (as given by the X-Ray Data Booklet); O 1s at 539.9 eV in H2O gas (as given by Ozaki et al., 2016).", "known_errors": "Our lab check was on faces of metals, clean and with atoms or small molecules. r²SCAN missed 19 measured shifts of the substrate's own top atoms by 0.07 eV on average, or 20% of their mean size (RPBE by 0.06 eV and PBEsol by 0.06 eV), and by 0.1 at most, and had the right sign in 15 of the 15 of 0.2 eV or more. It missed 34 binding energies by 0.20 eV on average, or 0.05% (RPBE by 0.26 eV and PBEsol by 0.27 eV), and by 0.7 at most. In a change of those from one species or surface to another it missed by 0.29 eV, or 23% of the changes' mean size. That met our own marks. It had no case like this one, with such a species on this sort of substrate, so these values' errors may be larger. A transition metal's own line in a compound is less sure: r²SCAN missed 6 measured shifts of Ti, Cr, Fe and Co between gases by 0.45 eV on average, or 18% (HSE06 by 0.30 eV). The scale of Hf is set in a metallic crystal, and carries over to other materials less well. On such scales r²SCAN's binding energies of gases were off from measurements by -0.1 to +0.1 eV for Sn, -1.2 to -0.3 eV for Ti, -1.1 to -0.3 eV for Cr, +0.3 to +0.4 eV for Fe and +0.2 to +0.9 eV for Co (at most 0.3%), and no other element was tested. A distance between such a line and another element's has that error too, and shifts between like compounds should be surer. On the molecules by which we chose the PAW files, r²SCAN's shifts differed on average from those of all-electron PySCF, whose whole core relaxes, by 0.04 eV for Hf (2%; 3 molecules; 0.25 eV in the final-state part alone), 0.03 eV for F (3%; 8 molecules; 0.01 eV in the final-state part alone), 0.17 eV for Mo (3%; 4 molecules; 0.04 eV in the final-state part alone) and 0.03 eV for O (2%; 8 molecules; 0.05 eV in the final-state part alone). In tests on Al, Cu or Ru, a line moved by 0.02 eV on average and 0.07 at most with the holes twice as far apart, at the same coverage (6 holes, in PBEsol); by 0.01 eV on average and 0.02 at most with a finer k-mesh (6 holes, in PBEsol); by 0.04 eV on average and 0.14 at most with a cutoff of 600 eV and exact projectors (6 holes, in r²SCAN). At the top of a tall species the holes' distance moved one by 0.11 eV. No thicker slab of a metal was tested. No shift of a surface species from a free molecule was checked against measurements, and such a one also has the error of the face's vacuum level. The lines are for this coverage, and include the field of the species in the other cells. In three PBEsol tests outside metals, a quarter of the coverage moved a line by 0.14 to 0.37 eV, or 14 to 27% of the species' change to the vacuum level. A line also depends on its structure: bonds 0.02 Å shorter moved one molecule's Hf 4f by 0.22 eV.", "substrate": {"about": "Its own lines are of a hole in a supercell of 64 atoms of the bulk crystal, at the slab's calculated lattice. The scales' crystals have lattices of their own, so even a pure metal's line can differ a little from the one that sets its scale.", "binding_energy_eV": {"Mo 3d5/2": {"r²SCAN": 227.9, "RPBE": 227.9, "PBEsol": 227.9}}, "clean_face's_work_function_eV": {"r²SCAN": 5.09, "RPBE": 4.9, "PBEsol": 5.16}, "work_function_with_the_species_in_r²SCAN_eV": 5.71}, "lines": [{"line": "Hf 4f7/2", "atom": "Hf1", "which_is": "Hf in HfF4, bonded to 4 F, and to 2 O of the surface", "atoms_like_it_with_itself": 1, "bond_lengths_ang": {"F": [1.89, 1.89, 2.0, 2.04], "surface O": [2.24, 2.27]}, "height_over_the_clean_face's_outermost_heavy_atom_ang": 1.8, "binding_energy_eV": {"r²SCAN": 17.1, "RPBE": 16.87, "PBEsol": 16.71}, "shifts": [{"from": "free HfF4's Hf bonded to 4 F", "eV": {"r²SCAN": -3.01, "RPBE": -3.03, "PBEsol": -2.99}, "initial-state_part_in_r²SCAN_eV": -0.29, "final-state_part_in_r²SCAN_eV": -2.72}], "in_r²SCAN": {"bader_charge_without_and_with_the_hole_e": [2.74, 2.83], "species'_gain_of_bader_electrons_with_the_hole": 0.65, "correction_for_the_hole's_images_already_included_eV": -0.04}}, {"line": "F 1s", "atom": "F2", "which_is": "F in HfF4, bonded to Hf, and to Mo of the surface", "atoms_like_it_with_itself": 2, "bond_lengths_ang": {"Hf": [2.0], "surface Mo": [2.49]}, "height_over_the_clean_face's_outermost_heavy_atom_ang": 1.2, "binding_energy_eV": {"r²SCAN": 684.6, "RPBE": 684.51, "PBEsol": 684.56}, "shifts": [{"from": "free HfF4's F bonded to Hf", "eV": {"r²SCAN": -2.91, "RPBE": -3.01, "PBEsol": -2.9}, "initial-state_part_in_r²SCAN_eV": -0.14, "final-state_part_in_r²SCAN_eV": -2.77}], "in_r²SCAN": {"bader_charge_without_and_with_the_hole_e": [-0.74, -0.03], "species'_gain_of_bader_electrons_with_the_hole": 0.28, "range_of_the_like_atoms'_initial-state_shifts_from_this_one_eV": [0.0, 0.3], "correction_for_the_hole's_images_already_included_eV": -0.05}}, {"line": "F 1s", "atom": "F3", "which_is": "F in HfF4, bonded to Hf", "atoms_like_it_with_itself": 2, "bond_lengths_ang": {"Hf": [1.89]}, "height_over_the_clean_face's_outermost_heavy_atom_ang": 3.1, "binding_energy_eV": {"r²SCAN": 684.91, "RPBE": 684.9, "PBEsol": 684.88}, "shifts": [{"from": "free HfF4's F bonded to Hf", "eV": {"r²SCAN": -2.6, "RPBE": -2.62, "PBEsol": -2.58}, "initial-state_part_in_r²SCAN_eV": -0.81, "final-state_part_in_r²SCAN_eV": -1.79}], "in_r²SCAN": {"bader_charge_without_and_with_the_hole_e": [-0.67, 0.05], "species'_gain_of_bader_electrons_with_the_hole": 0.33, "correction_for_the_hole's_images_already_included_eV": -0.27}}, {"line": "Mo 3d5/2", "atom": "Mo4", "which_is": "surface Mo bonded to O and 10 Mo, and to F of the species", "atoms_like_it_with_itself": 1, "bond_lengths_ang": {"O": [2.15], "Mo": "2.54 to 3.26", "species F": [2.29]}, "height_over_the_clean_face's_outermost_heavy_atom_ang": -1.1, "binding_energy_eV": {"r²SCAN": 228.13, "RPBE": 228.09, "PBEsol": 228.1}, "shifts": [{"from": "the substrate's own line", "eV": {"r²SCAN": 0.24, "RPBE": 0.19, "PBEsol": 0.2}, "initial-state_part_in_r²SCAN_eV": 0.39, "final-state_part_in_r²SCAN_eV": -0.15}], "in_r²SCAN": {"bader_charge_without_and_with_the_hole_e": [0.47, 0.04], "correction_for_the_hole's_images_already_included_eV": 0.0}}, {"line": "O 1s", "atom": "O5", "which_is": "surface O bonded to 3 Mo, and to Hf of the species", "atoms_like_it_with_itself": 2, "bond_lengths_ang": {"Mo": [2.04, 2.06, 2.15], "species Hf": [2.24]}, "height_over_the_clean_face's_outermost_heavy_atom_ang": 0.1, "binding_energy_eV": {"r²SCAN": 530.64, "RPBE": 530.65, "PBEsol": 530.89}, "in_r²SCAN": {"bader_charge_without_and_with_the_hole_e": [-1.19, -0.8], "correction_for_the_hole's_images_already_included_eV": -0.01}}, {"line": "Mo 3d5/2", "atom": "Mo6", "which_is": "surface Mo bonded to 2 O and 10 Mo, and to F of the species", "atoms_like_it_with_itself": 1, "bond_lengths_ang": {"O": [2.06, 2.13], "Mo": "2.56 to 3.26", "species F": [2.49]}, "height_over_the_clean_face's_outermost_heavy_atom_ang": -1.1, "binding_energy_eV": {"r²SCAN": 228.31, "RPBE": 228.27, "PBEsol": 228.27}, "shifts": [{"from": "the substrate's own line", "eV": {"r²SCAN": 0.42, "RPBE": 0.37, "PBEsol": 0.37}, "initial-state_part_in_r²SCAN_eV": 0.47, "final-state_part_in_r²SCAN_eV": -0.05}], "in_r²SCAN": {"bader_charge_without_and_with_the_hole_e": [0.58, 0.14], "correction_for_the_hole's_images_already_included_eV": 0.0}}], "agreement_of_the_functionals": {"shifts_whose_sign_they_agree_on": 5, "shifts_whose_sign_they_disagree_on": 0, "their_mean_span": "0.06 eV, or 3% of the shifts' mean size"}, "clean_face's_top_atoms'_binding_energies_in_r²SCAN_eV": ["O bonded to 3 Mo, 0.0 Å deep: 530.12", "Mo bonded to 2 O and 10 Mo, 1.1 Å deep: 228.29", "Mo bonded to O and 10 Mo, 1.2 Å deep: 228.05", "Mo bonded to 14 Mo, 3.4 Å deep: 228.01"], "structure": {"about": "In Å, with z along the outward normal. The atoms with lines are numbered, and the rest of the species and the slab's nearest atoms follow.", "cell_ang": [[10.891, 0.0, 0.0], [-3.63, 10.268, 0.0], [0.0, 0.0, 21.0]], "atoms": ["Hf1 0.00 0.00 0.00", "F2 1.85 0.47 -0.61", "F3 -0.34 1.40 1.22", "Mo4 -1.90 0.36 -2.91", "O5 -0.34 1.31 -1.78", "Mo6 1.06 0.36 -2.97", "F -1.86 -0.36 -0.74", "F 0.21 -1.50 1.13", "Mo 0.11 2.91 -2.98", "O 0.43 -1.31 -1.80", "Mo -4.44 0.29 -2.95", "Mo 3.62 0.41 -3.01", "O -1.32 3.82 -1.85", "Mo 1.89 1.64 -5.22", "Mo -2.65 -0.92 -5.20", "Mo 0.07 -0.93 -5.16", "Mo -2.74 2.96 -3.02", "Mo -0.96 -2.20 -3.05", "Mo 1.90 -2.25 -2.95", "Mo -0.82 1.63 -5.15", "Mo -3.55 1.63 -5.21", "Mo -3.55 -2.28 -2.96", "Mo 2.78 -0.93 -5.22", "Mo 2.71 3.02 -3.03", "O -4.97 -1.33 -1.84", "O 5.03 1.25 -1.84"]}, "run_times": ["the ground state of a slab in VASP, in PBEsol and then RPBE and then r²SCAN (77 atoms): 1,740 s on 16 vCPUs (AMD EPYC).", "a core hole of a slab in VASP, in PBEsol and then RPBE and then r²SCAN, 6 runs (77 atoms): 2,494 to 5,755 s each on 16 vCPUs (AMD EPYC, Intel Xeon)."]}